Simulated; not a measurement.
{"material": "amorphous Zr₆₆Si₃₄", "nominal_atomic_percent": {"Si": 34.0, "Zr": 66.0}, "how_its_cells_were_made": "The learned potential PET-MAD-S 1.6 cooled 6 melts of about 100 atoms (starting temperature 2400 to 2800 K) at 27 to 31 K/ps, with its pressure corrected to DFT's, to 45% of their starting temperature, and then to 300 K in a few ps. VASP, in r²SCAN at one k-point, without spin, then relaxed each glass's atoms and volume at 0 K. So fast a quench leaves more disorder than a real glass has, and the composition may really crystallise or unmix.", "cell": "Number 3 of 6. One cell's values scatter about the glass's.", "atoms_in_the_cell": {"Si": 34, "Zr": 66}, "structure": {"method": "A learned potential's quench, relaxed in r²SCAN by VASP.", "cubic_cell_side_angstrom": 12.597, "positions_angstrom": {"Si": [[0.05, 9.99, 2.21], [5.16, 4.54, 2.55], [10.33, 0.02, 8.61], [5.32, 9.18, 2.04], [4.38, 8.05, 5.74], [8.32, 6.8, 4.08], [0.4, 4.56, 4.19], [10.46, 1.97, 3.42], [7.27, 1.06, 1.94], [9.86, 12.07, 12.47], [7.79, 8.36, 9.79], [7.14, 3.95, 10.63], [9.74, 6.23, 1.97], [7.84, 0.12, 9.11], [1.0, 1.7, 6.2], [6.16, 11.87, 4.93], [1.33, 11.22, 11.28], [1.72, 8.99, 3.64], [4.11, 0.06, 8.58], [10.68, 8.41, 9.65], [0.29, 2.06, 0.47], [1.57, 7.14, 7.89], [7.32, 3.16, 5.65], [2.06, 5.14, 2.44], [11.4, 5.87, 12.57], [3.7, 8.42, 11.24], [4.9, 3.19, 6.16], [9.4, 10.75, 4.47], [1.35, 3.82, 9.81], [1.4, 7.45, 12.02], [8.81, 10.04, 0.35], [10.84, 4.39, 8.19], [4.46, 1.29, 12.11], [3.05, 0.8, 3.18]], "Zr": [[3.87, 7.19, 3.19], [11.84, 0.2, 11.01], [2.88, 3.57, 4.56], [3.51, 0.53, 5.82], [8.93, 5.85, 9.44], [8.33, 4.01, 3.14], [11.56, 4.1, 1.97], [4.14, 3.79, 10.91], [1.82, 9.52, 6.46], [1.11, 11.69, 4.42], [5.99, 6.48, 10.65], [1.65, 6.7, 5.08], [3.94, 10.6, 3.89], [1.5, 12.27, 1.17], [12.27, 6.2, 10.01], [6.88, 6.82, 1.76], [6.3, 3.06, 0.5], [3.13, 2.79, 1.35], [9.27, 8.36, 6.37], [3.06, 2.61, 8.06], [3.79, 5.61, 7.1], [8.41, 0.85, 4.55], [5.95, 5.55, 4.94], [9.24, 10.63, 10.26], [8.39, 11.23, 6.93], [4.72, 10.6, 6.82], [6.58, 7.47, 7.46], [11.55, 10.32, 7.86], [7.37, 11.02, 2.47], [4.0, 8.47, 8.56], [9.02, 2.26, 7.65], [9.36, 7.6, 11.98], [10.99, 6.32, 4.4], [11.15, 0.2, 5.81], [3.94, 11.26, 10.98], [11.55, 7.08, 7.28], [9.05, 1.86, 10.66], [8.82, 5.31, 6.44], [11.75, 9.67, 12.24], [11.06, 3.31, 5.61], [11.8, 9.3, 4.84], [0.24, 7.18, 2.02], [11.4, 3.44, 11.12], [6.29, 10.61, 9.23], [0.85, 4.62, 7.11], [1.18, 9.05, 9.76], [2.04, 1.39, 10.86], [4.8, 12.16, 1.45], [2.62, 9.48, 0.97], [9.67, 1.89, 0.9], [6.26, 9.33, 12.09], [5.81, 1.65, 9.9], [10.9, 11.96, 2.5], [9.82, 8.85, 2.58], [7.09, 12.34, 12.0], [12.22, 2.0, 8.5], [3.91, 6.22, 0.43], [1.28, 4.72, 12.38], [6.34, 4.31, 8.12], [1.52, 12.08, 8.26], [6.24, 0.95, 7.02], [5.54, 1.98, 3.76], [2.83, 6.11, 10.0], [6.73, 9.01, 4.58], [0.51, 1.82, 3.35], [8.86, 4.66, 12.57]]}}, "density": {"method": "The volume that VASP's r²SCAN gave after the learned potential's quench.", "known_error": "Against 31 measured amorphous metals it was 3% high on average, and its root-mean-square error in a change was 9%.", "g_per_cm3": 5.8}, "resistivity": {"method": "Calculated by the Kubo–Greenwood formula, in r²SCAN without spin, by our plane-wave PAW DFT code, at 500 eV on a shifted 3×3×3 mesh. The formula's delta function is broadened to a half-width of 0.1 eV at 1/e of its height. The conductivity is averaged over the axes. The structure is VASP's relaxed one, with no thermal motion, so the temperature enters only by the Fermi function. Spin–orbit coupling, localisation beyond the cell, and a real sample's impurities, voids and surfaces are left out.", "known_error": "It narrowly missed our bar on 93 measured amorphous metals with under 40% of Mn, Fe and Co. It was about 10% low on average, and the root-mean-square error of the logarithm was 26% (32% among films), against 53% for one constant. By a split made afterwards, the 71 that are based on transition metals give 21% against 28%, with 83% of clearly different pairs in the right order, where our bar is 85%. All ten that measure over 300 µΩ cm came out at 0.4 to 0.7 of that. Only one of the 93 held nitrogen, and none was a boride or phosphide of an early transition metal.", "cautions": ["Some of these results are doubtful; see the notes after them."], "at_300_k_microohm_cm": 214.0, "at_other_broadenings_microohm_cm": {"0.05 eV": 225.0, "0.2 eV": 211.0, "0.4 eV": 198.0}, "notes_on_the_results": {"cautions": ["In this cell, the program found no broadening at which the conductivity is level at 300 K.", "The ten checked alloys that were calculated at over 200 µΩ cm came out at 0.5 to 1.4 of their measured values, and mostly too low."]}}, "density_of_states": {"method": "Our sums over the same levels, in r²SCAN without spin, by our plane-wave PAW DFT code, each broadened by exp(−x²/s²) with s = 0.15 eV, and counting both spins.", "known_error": "It wasn't checked against measurements. A measured Sommerfeld coefficient is larger than the bare one, by the electrons' coupling to vibrations and spins.", "at_the_fermi_level_per_ev_and_atom": 0.73}, "run_times": ["r²SCAN ground state and Kubo–Greenwood sums in our DFT code (100 atoms): 203 s on 16 vCPUs (AMD EPYC)."]}